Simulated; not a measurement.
{"formula": "Tb10B2Br15", "space_group": "P-1", "property": "optical response and colour of a metal", "method": {"name": "r²SCAN+rVV10", "program": "our DFT code", "known_error": "In our tests on 21 metals, its reflectance near 633 nm missed the measured one by 4 percentage points in the median, but by 19 to 28 in copper, TiN and AuAl₂, and in an earlier test by 38 in VN."}, "notes": ["The spectrum is that of independent particles, without local fields or spin–orbit coupling. The free electrons' damping isn't calculated, but taken as 0.1 eV. The transitions between bands are smeared by 0.1 eV, and their lifetimes, which would smooth peaks and dips, are left out.", "A reflectance is a flat surface's at normal incidence, and the colour is that of its mirror reflection in daylight. They and ε are means over polarisations. The film is free-standing and has that mean ε, and the sunlight is AM1.5G. The sphere is far smaller than the wavelength, and a value for a range is a mean over photon energy.", "The 4f electrons of Tb are held in the core, so every transition from or to them is missing.", "The lowest plasmon is taken as the first energy at which ε₁ rises through zero with an ε₂ under 2, or under 5 if that zero is sharp. The strongest peak of energy loss can lie far higher. Over 8 eV ε₁ often grazes zero, so the plasmon can be many eV wide, and another zero could have counted. Its energy hasn't been tested against measurement.", "The remaining notes are on the crystal's structure and ground state.", "Tb is calculated as trivalent, with its 4f electrons held in the core, so their moment and levels are left out. Its PAW file is pslibrary's, regenerated with an added f projector that was set by agreement with VASP."], "structure": {"cell": {"a": 8.92, "b": 9.689, "c": 10.494, "alpha": 91.09, "beta": 114.54, "gamma": 110.93}, "sites": [["Tb", "2i", 0.1983, 0.5876, 0.7199], ["Tb", "2i", 0.2751, 0.9243, 0.9505], ["Tb", "2i", 0.3246, 0.2568, 0.1807], ["Tb", "2i", 0.4159, 0.9625, 0.6747], ["Tb", "2i", 0.4747, 0.2972, 0.9024], ["B", "2i", 0.4671, 0.8168, 0.8753], ["Br", "1a", 0, 0, 0], ["Br", "2i", 0.0627, 0.348, 0.2326], ["Br", "2i", 0.1139, 0.7038, 0.4655], ["Br", "2i", 0.1569, 0.0571, 0.698], ["Br", "2i", 0.2244, 0.4077, 0.9413], ["Br", "2i", 0.2811, 0.7562, 0.1802], ["Br", "2i", 0.3568, 0.1158, 0.4186], ["Br", "2i", 0.4059, 0.4573, 0.6496]], "relaxed_in": "r²SCAN+rVV10", "starting_structure": "a measured one from the Crystallography Open Database"}, "values": {"unscreened_plasma_energy_of_free_electrons_eV": 1.15, "least_unscreened_plasma_energy_over_polarisations_eV": 0.67, "polarisation_of_plasmon_and_onset": "in the direction in which the crystal conducts best", "lowest_plasmon_eV": 16.8, "interband_onset_eV": null, "reflectance_percent": {"450 nm": 16, "550 nm": 22, "633 nm": 22, "650 nm": 22}, "permittivity_at_633_nm": {"ε1": 5.5, "ε2": 3.9}, "interband_ε2": {"0.5 eV": 6.5, "0.75 eV": 12, "1 eV": 4.3, "1.25 eV": 4.6, "1.5 eV": 3.5, "2 eV": 4.2, "3 eV": 2.4, "5 eV": 2.2}, "colour_CIELAB": {"L*": 54, "a*": -2, "b*": 10, "C*": 10}, "sunlight_absorbed_by_an_opaque_piece_percent": 76, "daylight_through_a_10_nm_film_percent": 63, "width_of_hyperbolic_range_eV": 0.0, "absorption_of_a_small_sphere_in_water_um2_per_um3": {"400 to 700 nm": 14, "700 to 1350 nm": 8.5}, "mean_interband_ε2_from_800_to_2500_nm": 6.3}, "ground_state": {"method": "r²SCAN+rVV10", "program": "our DFT code", "energy_above_hull_meV_per_atom": 0, "magnetic_order_without_4f_moments": "none"}, "notes_on_the_results": {"notes": ["The free electrons' plasma energy is 1.15 eV (1.5 at 17° from b, 1.1 at 37° from a and 0.7 at 17° from c). The plasmon is given for light polarised in the direction in which the crystal conducts best. That polarisation's ε₁ first rises through zero at 0.32 eV, but with an ε₂ of 15 that is too damped to count as a plasmon. The lowest zero that is sharp, or has little loss, is the plasmon at 16.80 eV.", "Up to 8 eV, the mean ε₂ of the transitions between bands has local peaks of 12 at 0.7 eV and 4.7 at 2.2 eV. For light polarised in the direction in which the crystal conducts best, the ε₂ of the transitions between bands is already over 1 at 0.3 eV, the lowest energy that is looked at, so no onset is given. A clear window, in which it stays under 1 just above the plasmon, is looked for only where the plasmon lies under 5 eV.", "At 633 nm, by axis, ε is 1.6 + 2.6i at 27° from b, 7.3 + 3.7i at 35° from a and 7.7 + 5.5i at 26° from c. Depending on the polarisation, the reflectance runs from 14 to 30%, a contrast of 16 points.", "Between 0.5 and 5 eV, a small sphere of it in water absorbs with its most prominent peak at 2.68 eV, where its cross-section for each volume is 18 μm² per μm³ and ε is 1.7 + 3.2i for the polarisation that absorbs most. The sphere's plasmon needs ε₁ near −3.5 and a small ε₂.", "From 1.38 eV to 1.75 eV, ε₁ is negative for one polarisation and positive for another, and that is the widest of several such stretches. But to count as hyperbolic it has to be larger in size than ε₂ in both, and no such range is 0.05 eV wide. Within that stretch it comes nearest at 1.56 eV, where ε is −1.7 + 5.5i at 35° from b and 6.2 + 1.7i at 33° from c."]}, "run_times": {"this_property": ["Our DFT code, r²SCAN+rVV10 single point with independent-particle optics (27 atoms, 80 k-points, 255 empty bands): 3.3 h on 16 vCPUs (AMD EPYC)."]}}